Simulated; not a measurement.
{"molecule": "LuCl2", "what": "How lutetium dichloride ionises, takes up an electron and breaks into ions, in the gas", "formula": "Cl2Lu", "about": "Each species is calculated as one molecule in vacuum, in its lowest form found. Molecules are chosen to fill series, and some have never been made.", "series": ["The ions of MCl2, in the gas", "The ions of LuX2, in the gas", "The ions of LuClₙ, in the gas", "Ions by the loss of Cl from MCl2, in the gas", "Ions by the loss of X from LuX2, in the gas", "Ions by the loss of Cl from LuClₙ, in the gas"], "method": {"program": "PySCF 2.15.1, with density fitting. Our own code converges most of its orbitals, by direct minimisation, moves the atoms, and does some of its sums in a faster order.", "structures": "Relaxed in ωB97X-D3(BJ) and def2-TZVP (def2-SVP on C and H past 12 atoms), with core potentials beyond Kr, and with diffuse s and p functions for an anion. Differences of its forces gave the harmonic vibrations. Hirshfeld's charges and spins rest on spherical, spin-restricted Hartree–Fock atoms in their ground configurations, with fractional fillings.", "search": "A neutral's shapes, conformers and spins were searched with the learned potential OrbMol-v2, and then with DFT. Each ion was relaxed in its likely spins, first in def2-SVP, from the neutral's structure, from forms that the potential proposed and, with up to 8 atoms, from stretched and bent ones. It's the lowest form that any start reached, even if its bonds changed. Other isomers weren't searched for, and may lie lower.", "energies": "Differences of single points on those structures, with all electrons and scalar relativity (X2C), in x2c-TZVPPall with diffuse s, p and d functions (on H, x2c-TZVPall with a diffuse s). Each electronic state is the lowest found in ωB97X-D3(BJ), and the other methods start from it. Open shells are unrestricted, and so is a singlet where that was found to lower it. The main method is ωB97M-V, whose VV10 term is added after convergence, and B2GP-PLYP is a double hybrid. Each species has the spin that is lowest in ωB97M-V, unless all three other functionals put another lower. PBE0, and r²SCAN more so, tend to spread a hole or an extra electron too widely, which makes such ions too stable. An anion counts only if it holds its electron, in ωB97M-V and at its own structure, since the energy of one that doesn't depends on the basis.", "CCSD(T)": "On BHandHLYP's determinant of the same state, in x2c-QZVPPall with diffuse s to f functions (on H, x2c-TZVPPall with diffuse s and p). The empty orbitals are cut to the natural ones with fillings over about 10⁻⁴, and MP2 adds the rest. The valence is correlated, with the outer core of groups 1 to 12 and the filled d shell of groups 13 and 14. It isn't extrapolated to a complete basis.", "shared_terms": "Every method's value includes the same spin–orbit shift, from two-component X2C with Boettger's screening, in a split-valence basis, with 30% exact and 70% non-collinear Slater exchange, whose spin part is scaled where a transition metal's spin would otherwise change. In tests that scaling itself lowered a state by up to 0.14 eV (2% of an ionisation energy), and which states had it isn't recorded. The shift can also miss much of a degenerate level's lowering, which matters most in small radicals of heavy metals. Adiabatic values and thresholds are for 0 K, with the same unscaled zero-point energies. Vertical ones have none. An affinity is positive where the anion lies below the neutral.", "neutrals_whose_search_was_refined_in_PBE0-D3(BJ)_in_dft": ["LuCl2"]}, "checks_against_measurements": ["On 24 measured vertical ionisation energies of transition metals' compounds (d⁰ and d¹⁰ halides and oxides, metallocenes and two carbonyls), ωB97M-V is off by a mean of 0.22 eV (2.3%), which passes the limit of 5% that was set beforehand, as do its trends. It had no case like this one, so this counts as unchecked.", "On 23 measured adiabatic ionisation energies of transition metals' compounds (small oxides, carbonyls, Cp compounds and three monofluorides), ωB97M-V is off by a mean of 0.22 eV (2.9%), which passes the limit of 5% that was set beforehand, as do its trends. It had no case like this one, so this counts as unchecked.", "On 36 measured adiabatic electron affinities of transition metals' compounds (mostly oxides and carbonyls, with only two halides), ωB97M-V is off by a mean of 0.20 eV (9.8%), which passes the limit of 12% that was set beforehand, as do its trends. It had no case like this one, so this counts as unchecked.", "On 14 measured vertical detachment energies (two thirds of them of metal halides' closed-shell anions), ωB97M-V is off by a mean of 0.13 eV (2.7%), but that is too few to judge. It gave no value for 1 more. Its mean signed error is -2.0%, and its largest is 0.22 eV. Its differences between related molecules are 17% off, and 5 of the 5 that are clearly not zero have the right sign. The other methods' mean errors are PBE0-D3(BJ) 11.1% on 14, r²SCAN-D4 15.0% on 14, B2GP-PLYP-D3(BJ) 5.4% on 14, CCSD(T) 1.2% on 14.", "On 16 measured thresholds of dissociative ionisation (of halomethanes, three hydrides and three carbonyls), ωB97M-V is off by a mean of 0.25 eV (2.1%), which passes the limit of 3% that was set beforehand, as do its trends. It had no case like this one, so this counts as unchecked.", "Vertical affinities and the other thresholds have no check of their own."], "check_of_the_search": "120 of these molecules, of up to 25 atoms, were drawn at random and calculated again from other starts, with twice the search. Of 63 main-group ones, 59 kept their ionisation energies and adiabatic affinity within 0.05 eV (about 0.5% of an ionisation energy), and in 1 a value changed by over 0.2 eV or only one search found the ion. Of 57 with a transition metal, 54 kept their ionisation energies and adiabatic affinity within 0.05 eV (about 0.5% of an ionisation energy), and in none a value changed by over 0.2 eV or only one search found the ion.", "check_in_a_second_code": "Psi4 1.11 repeated ωB97M-V's single points for 56 small molecules drawn at random, from its own first guess and with no search for the electronic state. Of 99 adiabatic ionisation energies and affinities, 88 agree within 0.02 eV (about 0.2% of an ionisation energy, or 1% of an affinity), and 9 differ by over 0.1 eV. In 8 of those Psi4's total energies are the higher, as they would be if it stopped in a higher state. The median difference is 0.3 meV. ", "ionisation": {"vertical_ionisation_energy": {"eV": {"ωB97M-V": 7.07, "PBE0-D3(BJ)": 7.16, "r²SCAN-D4": 7.15, "B2GP-PLYP-D3(BJ)": 7.12, "CCSD(T)": 7.02}, "agreement": "They agree on its sign, and span 0.14 eV (2% of ωB97M-V's).", "of_which_eV": {"spin–orbit": 0.0}}, "adiabatic_ionisation_energy": {"eV": {"ωB97M-V": 6.95, "PBE0-D3(BJ)": 7.0, "r²SCAN-D4": 6.96, "B2GP-PLYP-D3(BJ)": 7.01, "CCSD(T)": 6.96}, "agreement": "They agree on its sign, and span 0.06 eV (1% of ωB97M-V's).", "of_which_eV": {"zero-point": 0.01, "spin–orbit": 0.0}}, "the_ion's_relaxation_from_the_neutral's_structure_in_ωB97M-V_eV": -0.13, "the_orbital_that_is_emptied_in_ωB97M-V": {"percent_on": {"Lu 6s": 68, "Lu 5d": 13, "beyond the free atoms' filled and partly filled shells": 14}, "rms_radius_Å": 1.9, "without_that_electron_it_is_a": "singlet"}}, "attachment": {"vertical_electron_affinity": {"eV": {"ωB97M-V": 1.64, "PBE0-D3(BJ)": 1.49, "r²SCAN-D4": 1.38, "B2GP-PLYP-D3(BJ)": 1.53, "CCSD(T)": 1.68}, "agreement": "They agree on its sign, and span 0.30 eV (18% of ωB97M-V's).", "of_which_eV": {"spin–orbit": 0.0}}, "adiabatic_electron_affinity": {"eV": {"ωB97M-V": 1.83, "PBE0-D3(BJ)": 1.62, "r²SCAN-D4": 1.46, "B2GP-PLYP-D3(BJ)": 1.72, "CCSD(T)": 1.82}, "agreement": "They agree on its sign, and span 0.37 eV (20% of ωB97M-V's).", "of_which_eV": {"zero-point": 0.01, "spin–orbit": -0.01}}, "anion's_vertical_detachment_energy": {"eV": {"ωB97M-V": 1.95, "PBE0-D3(BJ)": 1.76, "r²SCAN-D4": 1.66, "B2GP-PLYP-D3(BJ)": 1.8, "CCSD(T)": 1.87}, "agreement": "They agree on its sign, and span 0.29 eV (15% of ωB97M-V's).", "of_which_eV": {"spin–orbit": 0.0}}, "the_ion's_relaxation_from_the_neutral's_structure_in_ωB97M-V_eV": -0.19, "the_extra_electron's_orbital_in_the_relaxed_anion_in_ωB97M-V": {"percent_on": {"Lu 6s": 72, "Lu 5d": 16, "beyond the free atoms' filled and partly filled shells": 9}, "rms_radius_Å": 2.3, "without_that_electron_it_is_a": "doublet"}}, "breaking": {"a_threshold_is": "The least energy that an electron has to bring, for two parts at rest in their lowest forms. An ion can appear later than that, since no barrier or rate of breaking is calculated, and attachment happens only at the molecule's resonances, which aren't calculated either. A negative threshold means that the step gives out energy. To break a bond into neutrals or an ion pair, an electron usually has to excite the molecule first, which can take several eV more than the energy given. Only the breaks that are listed were calculated, and another, such as one within a ligand or the loss of H2 or HX, may need less.", "breaks": [{"parts": [{"species": "LuCl", "name": "lutetium monochloride", "spins": {"LuCl": "singlet", "LuCl⁺": "doublet", "LuCl⁻": "doublet"}, "in_ωB97M-V_eV": {"adiabatic ionisation energy": 7.23, "adiabatic electron affinity": 0.18}}, {"species": "Cl", "name": "chlorine atom", "spins": {"Cl": "doublet", "Cl⁺": "triplet", "Cl⁻": "singlet"}, "in_ωB97M-V_eV": {"adiabatic ionisation energy": 12.99, "adiabatic electron affinity": 3.59}}], "thresholds": [{"bond dissociation energy at 0 K": "LuCl2 → LuCl + Cl", "eV": {"ωB97M-V": 4.34, "PBE0-D3(BJ)": 4.55, "r²SCAN-D4": 4.86, "B2GP-PLYP-D3(BJ)": 4.37, "CCSD(T)": 4.34}, "agreement": "They agree on its sign, and span 0.52 eV (12% of ωB97M-V's).", "of_which_eV": {"zero-point": -0.03, "spin–orbit": -0.02}}, {"dissociative ionisation": "e⁻ + LuCl2 → LuCl⁺ + Cl + 2 e⁻", "eV": {"ωB97M-V": 11.57, "PBE0-D3(BJ)": 11.51, "r²SCAN-D4": 11.68, "B2GP-PLYP-D3(BJ)": 11.4, "CCSD(T)": 11.46}, "agreement": "They agree on its sign, and span 0.28 eV (2% of ωB97M-V's).", "of_which_eV": {"zero-point": -0.02, "spin–orbit": -0.02}, "dissociation_energy_of_LuCl2⁺_into_these_in_ωB97M-V_eV": 4.62}, {"dissociative ionisation": "e⁻ + LuCl2 → LuCl + Cl⁺ + 2 e⁻", "eV": {"ωB97M-V": 17.32, "PBE0-D3(BJ)": 17.52, "r²SCAN-D4": 17.89, "B2GP-PLYP-D3(BJ)": 17.26, "CCSD(T)": 17.24}, "agreement": "They agree on its sign, and span 0.65 eV (4% of ωB97M-V's).", "of_which_eV": {"zero-point": -0.03, "spin–orbit": 0.0}, "dissociation_energy_of_LuCl2⁺_into_these_in_ωB97M-V_eV": 10.37}, {"dissociative attachment": "e⁻ + LuCl2 → LuCl⁻ + Cl", "eV": {"ωB97M-V": 4.15, "PBE0-D3(BJ)": 4.11, "r²SCAN-D4": 4.3, "B2GP-PLYP-D3(BJ)": 4.15, "CCSD(T)": 3.95}, "agreement": "They agree on its sign, and span 0.35 eV (8% of ωB97M-V's).", "of_which_eV": {"zero-point": -0.03, "spin–orbit": -0.17}, "dissociation_energy_of_LuCl2⁻_into_these_in_ωB97M-V_eV": 5.98}, {"dissociative attachment": "e⁻ + LuCl2 → LuCl + Cl⁻", "eV": {"ωB97M-V": 0.75, "PBE0-D3(BJ)": 1.03, "r²SCAN-D4": 1.29, "B2GP-PLYP-D3(BJ)": 0.86, "CCSD(T)": 0.81}, "agreement": "They agree on its sign, and span 0.54 eV (72% of ωB97M-V's).", "of_which_eV": {"zero-point": -0.03, "spin–orbit": 0.02}, "dissociation_energy_of_LuCl2⁻_into_these_in_ωB97M-V_eV": 2.58}, {"ion pair": "e⁻ + LuCl2 → LuCl⁺ + Cl⁻ + e⁻", "eV": {"ωB97M-V": 7.98, "PBE0-D3(BJ)": 7.99, "r²SCAN-D4": 8.11, "B2GP-PLYP-D3(BJ)": 7.89, "CCSD(T)": 7.94}, "agreement": "They agree on its sign, and span 0.22 eV (3% of ωB97M-V's).", "of_which_eV": {"zero-point": -0.02, "spin–orbit": 0.02}}]}], "notes": ["In ωB97M-V the lowest dissociative ionisation here is e⁻ + LuCl2 → LuCl⁺ + Cl + 2 e⁻, at 11.57 eV. It's the lowest in the other methods too.", "In ωB97M-V the lowest dissociative attachment here is e⁻ + LuCl2 → LuCl + Cl⁻, at 0.75 eV. It's the lowest in the other methods too."]}, "structures": [{"species": "LuCl2", "spin": "doublet", "⟨S²⟩_in_ωB97M-V": 0.75, "in_ωB97X-D3(BJ)": {"parts": [{"part": "Lu", "count": 1, "Hirshfeld_charge_e": 0.6, "Hirshfeld_spin": 0.94}, {"part": "Cl", "count": 2, "distances_Å": {"Lu–Cl": 2.384}, "Hirshfeld_charge_e": -0.3, "Hirshfeld_spin": 0.03}], "angles_degrees": {"Cl–Lu–Cl": [130]}, "zero_point_energy_eV": 0.047, "harmonic_wavenumbers_cm⁻¹": "55 346 357", "atoms_Å": "Lu 0.000 0.000 0.000; Cl 2.271 0.495 0.530; Cl -1.652 1.319 -1.102"}}, {"species": "LuCl2⁺", "spin": "singlet", "starts_relaxed": {"by the learned potential": 22, "by DFT": 7}, "in_ωB97X-D3(BJ)": {"parts": [{"part": "Lu", "count": 1, "Hirshfeld_charge_e": 1.29}, {"part": "Cl", "count": 2, "distances_Å": {"Lu–Cl": 2.3}, "Hirshfeld_charge_e": -0.15}], "angles_degrees": {"Cl–Lu–Cl": [115]}, "zero_point_energy_eV": 0.057, "harmonic_wavenumbers_cm⁻¹": "83 414 418", "atoms_Å": "Lu 0.000 0.000 0.000; Cl 2.148 0.692 0.440; Cl -1.301 1.527 -1.124"}}, {"species": "LuCl2⁻", "spin": "singlet", "spins_relaxed": ["singlet", "triplet"], "starts_relaxed": {"by the learned potential": 36, "by DFT": 10}, "in_ωB97X-D3(BJ)": {"parts": [{"part": "Lu", "count": 1, "Hirshfeld_charge_e": -0.11}, {"part": "Cl", "count": 2, "distances_Å": {"Lu–Cl": 2.474}, "Hirshfeld_charge_e": -0.44}], "angles_degrees": {"Cl–Lu–Cl": [175]}, "zero_point_energy_eV": 0.036, "harmonic_wavenumbers_cm⁻¹": "10 275 293", "atoms_Å": "Lu 0.000 0.000 0.000; Cl -1.634 -0.464 -1.799; Cl 1.737 0.611 1.652"}}], "run_times": ["ωB97X-D3(BJ) relaxations of a neutral species, with its vibrations, and its single points in four functionals and with spin–orbit coupling, and its ions at that structure, its Hartree–Fock orbitals and its dipole in small fields, in PySCF, 3 runs (1 to 3 atoms): 20 to 554 s each on 4 vCPUs (AMD EPYC).", "CCSD(T) in a quadruple-zeta basis, in PySCF, 3 runs (3 atoms): 82 to 304 s each on 8 vCPUs (Intel Xeon).", "search over the ions' shapes, conformers and spins, with the learned potential OrbMol-v2 (3 atoms): 18 s on 4 vCPUs (AMD EPYC).", "ωB97X-D3(BJ) relaxations of a cation, with its vibrations, and its single points in four functionals and with spin–orbit coupling, in PySCF, 3 runs (1 to 3 atoms): 14 to 280 s each on 4 vCPUs (AMD EPYC).", "ωB97X-D3(BJ) relaxations of an anion, with its vibrations, and its single points in four functionals and with spin–orbit coupling, in PySCF, 3 runs (1 to 3 atoms): 13 to 567 s each on 4 vCPUs (AMD EPYC).", "search over shapes, conformers and spins, with the learned potential OrbMol-v2 (2 atoms): 12 s on 4 vCPUs (AMD EPYC).", "CCSD(T) in a quadruple-zeta basis, in PySCF, 6 runs (1 to 2 atoms): 6 to 280 s each on 4 vCPUs (AMD EPYC)."]}